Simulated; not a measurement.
{"title": "Diffusion of Ag through NiAl, by Al vacancies", "series": ["Ag in intermetallic compounds, on a host atom's site", "Guests in NiAl, on the Al site"], "method": "Plane-wave PAW DFT in our DFT code, in a neutral periodic cell of the ideal crystal, of fixed size, at 0 K, with no zero-point energy or spin–orbit coupling. The learned potential PET-OMat-S 1.0 proposed starting structures, and gives none of the values. r²SCAN relaxed them with quicker settings: a 2×2×2 k-mesh, a smearing of 0.2 eV, coarser grids, larger cores for a host's late metals, and plane waves that fade out around 390 eV. r²SCAN's energies are single points at those structures, on a 6×6×6 mesh (interpolated from a coarser one) with that cutoff at 510 eV and a search for lower electronic and magnetic states, and are extrapolated from a smearing of 0.1 eV to none. PBEsol, RPBE and optB86b-vdW gave single points on the coarse mesh, with spin only where r²SCAN has moments and with those structures stretched to each one's own lattice, and take r²SCAN's correction for the mesh.", "search": "The potential found 15 forms and tried 69 paths between them. r²SCAN then made 23 relaxations, screened the saddles that could matter by single points, and made 8 climbing-image elastic bands, from bent starts. No saddle's vibrations were calculated. The search allows one vacancy, within 5.2 Å of the guest, and at most one host atom on a wrong site, so it leaves out clusters of vacancies. This is diffusion through the perfect lattice, while in a real film grain boundaries are often much faster.", "definitions": "The migration barrier is the highest saddle of the lowest path found on which the guest can travel without end, over the defect's lowest form. The pair has to travel as a whole, so the vacancy must also get round the guest, or leave it and come back. A binding energy is positive where the two attract. The activation energies are the highest saddle over the lone guest on its site, with and without the cost of making the vacancy, and hold at low temperature while few guests are paired. But where a vacancy costs less than the binding energy, most guests on these sites are paired in equilibrium, so the one with equilibrium vacancies counts from the pair, and equals the migration barrier. Clusters aren't allowed for. A guest that prefers another sort of site has to pay that difference too. A removed host atom goes to a reservoir at either of two limits. Each is where the host meets that pure element (face-centred cubic Ni; face-centred cubic Al) or, if that comes first, where the other element's vacancies cost nothing. Each method has its own limits, which are named as in r²SCAN. These are outer bounds, which ignore antisites, the host's other compounds and any that the guest would form. A relaxation volume is by how much the defect would swell a free crystal, and directions are on the conventional cell's three axes.", "known_errors": "Against measurements, the main method's activation energies with equilibrium vacancies, taken at a pure element's chemical potential or midway between the two and not at these records' narrower limits, were 51% off on average (2.25 eV, and at worst 101% too high, for Mo in MoSi₂) for 10 cases in TiC, ZrC, NbC, NiAl, MoSi₂, TiSi₂, CoSi₂ and TiN, and 9 were too high. That misses our mark for the values. The other functionals erred alike. The cell's size and the search's limits explain a part. The rest, which wasn't tested, is probably that real samples are off stoichiometry, and diffuse by clusters of defects or along boundaries. So diffusion in a real film may be many decades faster. The barrier wasn't checked apart from the other terms. In tests, a final mesh 1.6 times as dense moved 9 barriers by 0.01 eV on average (0.4% of their size, and 0.03 eV at most), and 21 vacancies' formation energies by 0.03 eV on average (1.4% of their size, and 0.13 eV at most). Cells of twice the size moved 14 barriers by 0.09 eV on average (3.0% of their size, and 0.39 eV at most), and 12 vacancies' formation energies by 0.07 eV on average (2.3% of their size, and 0.29 eV at most). VASP in our DFT code's place moved 7 barriers by 0.01 eV on average (0.3% of their size, and 0.02 eV at most), and 4 vacancies' formation energies by 0.01 eV on average (0.3% of their size, and 0.02 eV at most). The search can miss a lower path or form. Of 53 routes that a test searched again, twice as hard and with other potentials, 4 ended with a saddle or a resting form over 0.1 eV lower, and 2 with one that much higher, by up to 23% of the barrier. Binding energies are less sure in proportion. The denser mesh moved 7 of them by 0.03 eV on average (9% of their size, and 0.06 eV at most), and the larger cells moved 10 by 0.04 eV (10%, and 0.14 eV at most).", "host": {"name": "NiAl", "structure": "CsCl type", "space_group": "Pm-3m (221)", "r²SCAN lattice constants, Å": [2.864, 2.864, 2.864], "r²SCAN bulk modulus, GPa": 176, "supercell": "108 sites, at least 12.15 Å from their images", "formation energy, eV per atom": {"r²SCAN": -0.67, "PBEsol": -0.67, "RPBE": -0.64, "optB86b-vdW": -0.66}, "r²SCAN mean Bader charges, e": {"Ni": -1.94, "Al": 1.94}, "r²SCAN chemical potentials, in eV from the pure elements'": {"Ni-rich": {"Ni": 0.0, "Al": -1.34}, "Al-rich (where Ni vacancies cost nothing)": {"Ni": -1.06, "Al": -0.29}}}, "values": {"migration barrier, eV": {"r²SCAN": 2.31, "PBEsol": 2.38, "RPBE": 1.96, "optB86b-vdW": 2.14}, "vacancy's formation energy, eV": {"against pure Al": {"r²SCAN": 2.3, "PBEsol": 2.22, "RPBE": 2.08, "optB86b-vdW": 2.13}, "Ni-rich": {"r²SCAN": 0.96, "PBEsol": 0.88, "RPBE": 0.81, "optB86b-vdW": 0.82}, "Al-rich (where Ni vacancies cost nothing)": {"r²SCAN": 2.01, "PBEsol": 2.0, "RPBE": 1.86, "optB86b-vdW": 1.88}}, "activation energy with equilibrium vacancies, eV": {"Ni-rich": {"r²SCAN": 3.0, "PBEsol": 3.01, "RPBE": 2.52, "optB86b-vdW": 2.73}, "Al-rich (where Ni vacancies cost nothing)": {"r²SCAN": 4.06, "PBEsol": 4.13, "RPBE": 3.56, "optB86b-vdW": 3.79}}, "the lone vacancy": "It rebuilds itself, which gains 0.47 eV in r²SCAN with the quicker settings. Empty or shared site: Ni. An atom of Ni stands on a site of Al.", "binding energy of the lowest pair, eV": {"r²SCAN": 0.26, "PBEsol": 0.24, "RPBE": 0.25, "optB86b-vdW": 0.23}, "activation energy at a fixed concentration of vacancies, eV": {"r²SCAN": 2.05, "PBEsol": 2.13, "RPBE": 1.71, "optB86b-vdW": 1.91}, "the path's highest hop that moves the guest": {"in which": "the guest moves 2.83 Å", "its top over the lowest pair, eV": {"r²SCAN": 2.31, "PBEsol": 2.38, "RPBE": 1.96, "optB86b-vdW": 2.14}}, "directions": "That barrier is for travel in all three dimensions.", "agreement": "r²SCAN, PBEsol, RPBE and optB86b-vdW put the migration barrier from 1.96 to 2.38 eV, a spread of 18% of r²SCAN's value."}, "rates": {"about": "Each is log₁₀ of a rate in s⁻¹, as ν exp(−E/kT) with that functional's energy. ν is 2.9 THz, the frequency in a sine-shaped well of the limiting hop's r²SCAN height, length and mass. That leaves out the entropy and the number of equivalent hops, which can add two or more decades, and an error of 0.1 eV is 0.75 decades at 400 °C.", "one pair's passages over the highest saddle": {"100 °C": {"r²SCAN": -18.7, "PBEsol": -19.6, "RPBE": -14.0, "optB86b-vdW": -16.4}, "400 °C": {"r²SCAN": -4.8, "PBEsol": -5.3, "RPBE": -2.2, "optB86b-vdW": -3.6}, "800 °C": {"r²SCAN": 1.6, "PBEsol": 1.3, "RPBE": 3.3, "optB86b-vdW": 2.4}}}, "the lowest form, in r²SCAN": {"form": "The guest is on a site of Al, 0.16 Å from its centre. Empty or shared site: Ni (2.3 Å from the guest). An atom of Ni (4.7 Å from the guest) stands on a site of Al.", "guest's nearest atoms' distances, Å": {"Ni": [2.59, 2.59, 2.59, 2.62, 2.62, 2.62, 2.71], "Al": [2.72, 2.73, 2.73, 2.92, 2.92, 2.93]}, "guest's Bader charge, e": -0.52, "guest's Bader volume, Å³": 17.3, "guest's moment, μB": 0.0, "relaxation volume, Å³": -3.1, "atoms around the guest (x y z from it, Å)": "Ni -1.43 1.42 -1.62; Ni 1.62 1.42 1.42; Ni -1.42 -1.63 1.42; Ni 1.57 1.38 -1.57; Ni 1.57 -1.58 1.38; Ni -1.38 -1.58 -1.57; Ni 1.56 -1.57 -1.56; Al 0.09 -0.09 2.72; Al 0.09 2.72 -0.09; Al -2.73 -0.09 -0.09; Al 0.08 -0.09 -2.92; Al 2.92 -0.09 -0.09; Al 0.08 -2.93 -0.09"}, "the highest saddle, in r²SCAN": {"on a hop in which": "the guest moves 2.83 Å", "guest's nearest atoms' distances, Å": {"Ni": [2.41, 2.41, 2.41, 2.42]}, "guest's Bader charge, e": -0.03, "guest's Bader volume, Å³": 17.3, "guest's moment, μB": 0.0, "relaxation volume, Å³": 4.2, "atoms around the guest (x y z from it, Å)": "Ni 0.00 -1.71 -1.70; Ni 0.00 1.72 -1.69; Ni 0.00 -1.70 1.71; Ni 0.00 1.71 1.71; Al 1.39 0.00 -2.81; Al -1.39 0.00 -2.81; Al 1.39 -2.82 0.01; Al -1.39 -2.82 0.01; Al 1.39 2.83 0.01; Al -1.39 2.83 0.01; Al -1.39 0.00 2.84; Al 1.39 0.00 2.84; Ni 2.82 -1.42 -1.41; Ni -2.82 -1.42 -1.41; Ni 2.82 1.43 -1.41; Ni -2.82 1.43 -1.41; Ni 2.82 -1.42 1.43; Ni -2.82 -1.42 1.44; Ni 2.82 1.43 1.43; Ni -2.82 1.43 1.44"}, "path": {"about": "Energies here are r²SCAN's with the quicker settings, over form A, which is the lowest with the final ones. These hops can be repeated without end, and each round advances the guest by 2.03 Å along [1 -1 0] on average.", "forms": {"A": {"energy, eV": 0.0, "form": "The guest is on a site of Al, 0.16 Å from its centre. Empty or shared site: Ni (2.3 Å from the guest). An atom of Ni (4.7 Å from the guest) stands on a site of Al."}, "B": {"energy, eV": 0.02, "form": "The guest is on a site of Al, 0.15 Å from its centre. Empty or shared site: Ni (2.3 Å from the guest). An atom of Ni (3.8 Å from the guest) stands on a site of Al."}, "C": {"energy, eV": 0.72, "form": "The guest is on a site of Al, 0.0 Å from its centre. Empty site: Al (4.0 Å from the guest)."}, "D": {"energy, eV": 0.77, "form": "The guest is on a site of Al, 0.02 Å from its centre. Empty site: Al (2.8 Å from the guest)."}}, "hops": [{"from": "B", "to": "C", "in which": "an atom of Ni moves 2.26 Å", "top, eV": 1.01}, {"from": "C", "to": "D", "in which": "an atom of Al moves 2.8 Å", "top, eV": 2.29}, {"from": "D", "to": "D", "in which": "the guest moves 2.83 Å", "top, eV": 2.3}, {"from": "D", "to": "C", "in which": "an atom of Al moves 2.8 Å", "top, eV": 2.29}, {"from": "C", "to": "B", "in which": "an atom of Ni moves 2.26 Å", "top, eV": 1.01}]}, "run_times": ["r²SCAN relaxation of the perfect supercell, in our DFT code (108 atoms): 32 s on 16 vCPUs (AMD EPYC).", "r²SCAN single points at the full cutoff, on the fine mesh with a search for lower electronic states, and on the coarse mesh, in our DFT code, 6 runs (107 to 108 atoms): 1,017 to 2,606 s each on 16 vCPUs (AMD EPYC, Intel Xeon).", "single points in PBEsol, RPBE, optB86b-vdW, in our DFT code, 4 runs (107 to 108 atoms): 93 to 651 s each on 8 vCPUs (AMD EPYC, Intel Xeon).", "relaxations of a reference crystal or molecule in each functional, in our DFT code, 8 runs (1 to 4 atoms): 4 to 20 s each on 8 vCPUs (AMD EPYC).", "a search for forms and paths with the learned potential PET-OMat-S 1.0, which only proposes structures (107 atoms): 634 s on 8 vCPUs (AMD EPYC).", "a stretch of the search for the lowest path, which is many r²SCAN relaxations and elastic bands, in our DFT code (107 atoms): 2,342 s on 16 vCPUs (Intel Xeon).", "r²SCAN single points at the full cutoff, on the fine mesh with a search for lower electronic states, and on the coarse mesh, in our DFT code (107 atoms): 901 s on 32 vCPUs (Intel Xeon).", "a search for single sites' forms with the learned potential PET-OMat-S 1.0, which only proposes structures, 2 runs (107 to 108 atoms): 35 to 195 s each on 4 vCPUs (AMD EPYC, Intel Xeon).", "r²SCAN relaxations of one site, in our DFT code, 2 runs (107 to 108 atoms): 54 to 64 s each on 8 vCPUs (AMD EPYC)."]}